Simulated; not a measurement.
{"formula": "Ba5CaMg6", "space_group": "Immm", "property": "plasma frequency and Fermi velocity", "method": {"name": "r²SCAN", "program": "The DFT code and BoltzTraP2 26.3.1", "known_error": "In our tests on 28 metals, its plasma frequencies missed the measured ones by 13% in the median and were mostly too high, most of all in the magnets Fe and FeSn, at 1.7 and 2.6 times the measured."}, "notes": ["BoltzTraP2 interpolated the bands from 4098 irreducible k-points. The sums over the Fermi surface are at 300 K, without spin–orbit coupling. The plasma frequency is Drude's, unscreened. All electrons are taken to have one mean free path λ, which isn't calculated. Correlations that make electrons heavier are left out."], "values": {"plasma_frequency_eV": 2.67, "rms_fermi_velocity_1e5_m_per_s": 3.63, "resistivity_times_mean_free_path_1e-16_ohm_m2": 26.8, "lowest_plasma_frequency_eV": 2.58, "highest_plasma_frequency_eV": 2.74, "resistivity_times_mean_free_path_along_best_axis_1e-16_ohm_m2": 25.7, "resistivity_times_mean_free_path_along_worst_axis_1e-16_ohm_m2": 28.3}, "structure": {"cell": {"a": 6.11, "b": 8.553, "c": 18.352}, "sites": [["Ba", "2a", 0, 0, 0], ["Ba", "4i", 0, 0, 0.3236], ["Ba", "4j", 0.5, 0, 0.1622], ["Ca", "2d", 0.5, 0, 0.5], ["Mg", "4h", 0, 0.2125, 0.5], ["Mg", "8l", 0, 0.2713, 0.1582]], "relaxed_in": "r²SCAN", "starting_structure": "a calculated one from the Alexandria database"}, "ground_state": {"method": "r²SCAN", "program": "dft", "energy_above_hull_meV_per_atom": 36, "magnetic_order": "none"}, "notes_on_the_results": {"notes": ["The plasma frequency is 2.74 eV along b, 2.68 along a and 2.58 along c, with a root mean square of 2.67. On their own k-mesh, these sums have 0.83 states per eV and atom at the Fermi level.", "The resistivity times λ is 25.7 × 10⁻¹⁶ Ω m² along a, 26.6 along b and 28.3 along c, with a harmonic mean of 26.8."]}, "run_times": {"this_property": ["r²SCAN single point with band energies, 12 runs (12 atoms, 120 k-points): from 10 s (bands at 34 k-points) to 1.8 min (bands at 2,049 k-points) on 16 vCPUs (AMD EPYC), summing to 8.1 min.", "BoltzTraP2, band interpolation and Boltzmann transport, 5 runs (12 atoms): from 2 s (9 bands, 34 irreducible k-points) to 9 s (10 bands, 1,331 irreducible k-points) on 4 vCPUs (Intel Xeon), summing to 20 s.", "BoltzTraP2, band interpolation and Boltzmann transport (12 atoms, 10 bands, 4,098 irreducible k-points): 71 s on 32 vCPUs (AMD EPYC).", "Together these used 2.8 vCPU-hours."]}}